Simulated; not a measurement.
{"formula": "Cs2PtBr2Cl2", "space_group": "Pmm2", "property": "refractive index and optical absorption", "method": {"name": "r²SCAN+rVV10 by independent particles, moved to HSE06's gap, without excitons, local fields, phonons or spin–orbit coupling", "program": "dft", "known_error": "In our tests on 54 crystals with direct gaps over 1.2 eV, it missed the refractive index measured below the gap by 3% on average, while Abbe numbers were about a quarter too high, and absorption near the edge was often only half the measured."}, "notes": ["If p, d or f levels of Pt form a band edge, spin–orbit coupling mixes them, which can brighten a weak or forbidden transition, though not one that parity forbids, and can shrink the spread between polarisations.", "If this gap lies between the filled and the empty d levels of Pt, excitations within that shell can absorb light far below it.", "The onsets share the error of HSE06's gap. We have no test on such crystals, and in our tests on nine compounds of Pd, Pt or Ir without moments, none an oxide, fluoride or chloride, HSE06 missed the measured gap by 0.3 eV on average, either way.", "Coordinates of k are in the reciprocal axes of the conventional cell.", "The remaining notes are on the crystal's structure and ground state.", "In our tests on compounds of Rh, Ir, Pd, Pt or Au with oxygen or a halogen, the gap in r²SCAN+rVV10 was typically 30 to 50% narrower than HSE06's, which may itself be too wide.", "With spin–orbit coupling a gap in r²SCAN+rVV10 is usually too narrow, so it needn't be nearer the real one than the gap without."], "caution": "Some of these results are doubtful; see the notes after them.", "values": {"refractive_index_at_long_wavelengths": 1.74, "electronic_permittivity": 3.02, "refractive_index_at_589_nm": 1.77, "refractive_index_at_589_nm_by_polarisation": {"along a": 1.66, "along b": 1.83, "along c": 1.82}, "birefringence_at_long_wavelengths": 0.147, "birefringence_at_589_nm": 0.165, "abbe_number": 30, "onset_of_direct_absorption_at_1_per_μm_eV": 4.68, "onset_above_band_gap_eV": 1.39, "onset_of_direct_absorption_at_10_per_μm_eV": 5.18, "direct_absorption_at_589_nm_per_μm": 0, "efficiency_of_an_ideal_solar_cell_0.5_μm_thick_by_direct_absorption_percent": 0.1}, "structure": {"cell": {"a": 4.785, "b": 7.449, "c": 7.434}, "sites": [["Cs", "1a", 0, 0, 0], ["Cs", "1b", 0, 0.5, 0.4603], ["Pt", "1c", 0.5, 0, 0.4826], ["Br", "2h", 0.5, 0.2328, 0.7139], ["Cl", "2h", 0.5, 0.2204, 0.2606]], "relaxed_in": "r²SCAN+rVV10", "starting_structure": "a calculated one from the Open Quantum Materials Database"}, "ground_state": {"method": "r²SCAN+rVV10", "program": "dft", "energy_above_hull_meV_per_atom": 60, "magnetic_order": "none"}, "notes_on_the_results": {"notes": ["Every transition is moved up by 1.18 eV, which makes the least direct gap 3.30 eV, as in HSE06. That is also its band gap, to within 0.02 eV.", "The transition across r²SCAN+rVV10's least direct gap, at the zone-boundary point k = (0, 0.5, 0.5), is forbidden or nearly so: its Kane energy 2|p|²/m is under 0.01 eV. The first transition at that point whose mean Kane energy is 1 eV or more lies 2.89 eV higher.", "Direct absorption that is under 1 per μm, but can still matter in a thick piece, begins at the least direct gap of 3.30 eV.", "Some polarisation reaches 1 per μm at 4.65 eV, and at 5.51 eV all of them do, a spread of 0.86 eV. By axis, it is first reached at 5.51 eV along a, 4.65 eV along b and 4.67 eV along c. In between, the strongest absorption falls back to 2.0 per μm, at 5.00 eV.", "Up to 10 eV, the mean ε₂, smoothed by 0.1 eV, has peaks of 2.2 at 5.5 eV, 4.0 at 6.5 eV and 3.3 at 9.1 eV.", "Spin–orbit coupling, which is left out, narrows the least direct gap by 0.29 eV, and may move the onsets by as much."]}, "run_times": {"this_property": ["HSE06 single point with band energies (7 atoms, 45 k-points, bands at 8 k-points): 13 s on 16 vCPUs (Intel Xeon).", "r²SCAN+rVV10 single point with independent-particle optics (7 atoms, 72 k-points, 36-point k-mesh for the optics, 82 bands, k·p interpolation between the k-points): 2.0 min on 4 vCPUs (Intel Xeon).", "r²SCAN+rVV10 single point with independent-particle optics (7 atoms, 72 k-points, 1 k-point for the optics, 21 empty bands): 51 s on 4 vCPUs (Intel Xeon).", "Together these used 15 vCPU-minutes."]}}